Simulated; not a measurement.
{"formula": "LaAu3Zn", "space_group": "Pnma", "property": "Bader charges", "method": {"name": "r²SCAN, with Bader's analysis of the density", "program": "our DFT code", "known_error": "In our tests on over 100 crystals, our DFT code's and VASP's mean charges of an element differed by 0.01 e in the median, and by about 0.3 e at most, in perchlorates, where our DFT code's match a calculation with all the electrons."}, "notes": ["Sites are numbered by element in the order of the structure's list, and are given only where an element's atoms differ by 0.05 e or more.", "A Bader charge is not an oxidation state: in a salt it's usually smaller, and in an alloy it also counts how the atoms share the space.", "Our own script averages the atoms' charges, and gives any maximum of the density on a bond between two like atoms of a non-metal or metalloid to those atoms.", "Electrons between the atoms, as in an electride, count as an atom's unless the density has a maximum there.", "The values leave out spin–orbit coupling."], "structure": {"cell": {"a": 9.04, "b": 5.022, "c": 9.221}, "sites": [["La", "4c", 0.2366, 0.25, 0.0038], ["Au", "4c", 0.081, 0.25, 0.3817], ["Au", "4c", 0.3823, 0.25, 0.664], ["Au", "4c", 0.398, 0.25, 0.3491], ["Zn", "4c", 0.0938, 0.25, 0.6612]], "relaxed_in": "r²SCAN", "starting_structure": "a calculated one from the Alexandria database"}, "values": {"mean_charges_e": {"La": 1.69, "Au": -0.68, "Zn": 0.34}, "charges_of_unlike_sites_e": {"Au1": -0.66, "Au2": -0.76, "Au3": -0.62}, "mean_basin_volumes_Å3": {"La": 20.5, "Au": 23.4, "Zn": 14.0}}, "ground_state": {"method": "r²SCAN", "program": "our DFT code", "energy_above_hull_meV_per_atom": 55, "magnetic_order": "none"}, "run_times": {"this_property": ["Our DFT code, r²SCAN single point with Bader charges (20 atoms, 224 k-points): 65 s on 16 vCPUs (Intel Xeon)."]}}